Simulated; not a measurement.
{"material": "ScNiGa2", "space_group": "Cmcm (63)", "method": "Plane-wave PAW DFT in our DFT code, on a perfect, fully ordered crystal, which may really be disordered, or stable only at another pressure or temperature. The main method, r²SCAN, relaxed it at 0 K within its space group, and searched its primitive cell for a lower electronic or magnetic state. Its Fermi surface is in r²SCAN, PBEsol, LAK (the meta-GGA of Lebeda, Aschebrock and Kümmel), HSE06 and r²SCAN with spin–orbit coupling, all from that structure and any moments, with no further search. Spin–orbit coupling is left out unless it's named. The interpolated bands were cut into sheets at a row of energies, for a thermal mean at 295 K, and Chambers's formula was summed over the electrons' semiclassical orbits on them, without magnetic breakdown. Except in any section on phonons, the scattering isn't calculated. Every state is assumed to have either the same mean free path λ or the same relaxation time, whose size then cancels from the weak-field Hall coefficient. In r²SCAN with spin–orbit coupling the sheets are the program's coarser ones, since the run with the usual ones failed. The Hall tensors for assumed scattering in r²SCAN with spin–orbit coupling, at 295 K, and any bands' parts of them, come instead from further runs, in which our own code summed the weak-field limit of Chambers's formula over the sheets' triangles, with no orbits. Those sheets were cut at the usual accuracy, though in r²SCAN with spin–orbit coupling without the program's optional refinement.", "definitions": "The Hall tensor R is that of E = (R B) × J, and is negative for electrons. Its mean is a third of its trace. The Hall density is 1/|eR|, from that mean, and counts the carriers only for a single round pocket. ρλ is the resistivity times an equal path, and its mean is that of the mean conductivity. The Hall mobility is the size of the mean R over the mean resistivity, so in an anisotropic metal it mixes directions. It's left out where the anisotropy is extreme, or puts it above the mobility for every choice of axes. The ballistic conductance is per area of the named plane. x lies along a, y in the plane of a and b, and z at right angles to both.", "tests": "Our tests, as shares of a Hall tensor's largest component (or of 0.5e-10 m³/C, if that is more), for assumed scattering: in the main method, finer meshes and sheets moved about 4,000 metals' tensors at 0 K by a median 0.3%, about one in 100 by over 10%, and the worst by 56%. Our own sum over the triangles stands in for the orbits where the usual sheets failed, where ρλ differs over tenfold between directions, or where the tensors at 0 and 295 K lie very far apart. In PBEsol, VASP with BoltzTraP2 repeated 131 cells of up to 8 atoms within a median 2.5% for equal paths and 5% for equal times, though a tenth were over about 20% off, and the worst 73%. The finer settings moved the mean transverse magnetoresistance at 100 T nm by a median 0.3% of itself and up to 20%, where it's over 0.001%. HSE06's k-mesh is twice as coarse as the others', and neither it nor the phonons' meshes were tested.", "lab_check": "Our Hall coefficients missed their lab check, which was fixed beforehand for equal paths. In 15 nonmagnetic compounds at room temperature, two of them silicides and none an aluminide, the main method's differed from the measured ones by a median 59%, with one sign wrong, and 5 of 14 elements' signs were wrong too. For equal times the compounds' differed by 57%, with no sign wrong. With the phonons' own scattering they differed by 39%, with no sign wrong, in the 14 that gave a value. Most of the measurements are of films or were read off figures, and three doubtful ones were left out. Other studies of three of our worst misses, which we looked for only afterwards, differ from those used by up to tenfold and lie nearer to ours, so these figures may overstate our errors up to twofold.", "series": ["Crystals in Cmcm with 4 Ga, 2 Ni and 2 X in the primitive cell: Hall coefficients"], "doubts": ["Some of these results are doubtful; see the notes after them."], "with_the_phonons'_scattering": {"method": "The linearised Boltzmann equation was solved at 295 K, at each functional's own 0 K lattice and without spin–orbit coupling, with harmonic phonons and their couplings from density-functional perturbation theory. It leaves out thermal expansion, anharmonicity, defects and all other scattering. The mean free path is ρλ over the resistivity, averaged over three axes.", "by_method": {"r²SCAN": {"Hall_coefficient_1e-10_m3_C": {"field along a": 0.593, "field along b": 5.14, "field along c": 3.64, "mean": 3.12}, "resistivity_uohm_cm": {"along a": 14.0, "along b": 22.8, "along c": 24.9, "mean": 19.3}, "mean_free_path_nm": 8.04, "Hall_mobility_cm2_V_s": 16.0, "cell_lengths_A": [4.012, 9.509, 6.415]}}, "the_resistivity's_lab_check": "This method missed its lab check. At room temperature the main method differed from the measured phonon-limited resistivities of 10 compounds by a factor of 1.6 on average (7 too low). Studies of one compound can differ by 70%. It differed from 16 less certain values, most of which include defects' resistance, by a factor of 1.9 on average (15 too low)."}, "Hall_coefficient_at_295_K_for_assumed_scattering_1e-10_m3_C": {"r²SCAN": {"equal_mean_free_paths": {"field along a": 1.47, "field along b": 6.23, "field along c": 2.63, "mean": 3.44}, "equal_relaxation_times": {"field along a": 0.51, "field along b": 4.94, "field along c": 3.47, "mean": 2.97}}, "PBEsol": {"equal_mean_free_paths": {"field along a": 1.33, "field along b": 6.43, "field along c": 2.63, "mean": 3.46}, "equal_relaxation_times": {"field along a": 0.125, "field along b": 4.89, "field along c": 3.5, "mean": 2.84}}, "LAK": {"equal_mean_free_paths": {"field along a": 1.42, "field along b": 6.04, "field along c": 2.65, "mean": 3.37}, "equal_relaxation_times": {"field along a": 0.284, "field along b": 4.86, "field along c": 3.42, "mean": 2.85}}, "HSE06": {"equal_mean_free_paths": {"field along a": 1.58, "field along b": 6.73, "field along c": 2.59, "mean": 3.63}, "equal_relaxation_times": {"field along a": 0.09, "field along b": 5.33, "field along c": 3.36, "mean": 2.93}}, "r²SCAN with spin–orbit coupling": {"equal_mean_free_paths": {"field along a": 1.18, "field along b": 6.15, "field along c": 2.65, "mean": 3.33}, "equal_relaxation_times": {"field along a": 0.395, "field along b": 4.91, "field along c": 3.45, "mean": 2.92}}}, "its_mean_for_equal_paths": {"sign": "All 5 methods with a value have it positive, though they share that assumption.", "range_across_methods_1e-10_m3_C": 0.3, "as_percent_of_their_mean_size": 8.7}, "from_that_mean": {"r²SCAN": {"sign": "as of holes", "Hall_density_1e22_per_cm3": 1.81, "Hall_density_per_atom": 0.277, "Hall_mobility_for_each_nm_of_path_cm2_V_s": 2.22}, "PBEsol": {"sign": "as of holes", "Hall_density_1e22_per_cm3": 1.8, "Hall_density_per_atom": 0.276, "Hall_mobility_for_each_nm_of_path_cm2_V_s": 2.22}, "LAK": {"sign": "as of holes", "Hall_density_1e22_per_cm3": 1.85, "Hall_density_per_atom": 0.283, "Hall_mobility_for_each_nm_of_path_cm2_V_s": 2.17}, "HSE06": {"sign": "as of holes", "Hall_density_1e22_per_cm3": 1.72, "Hall_density_per_atom": 0.263, "Hall_mobility_for_each_nm_of_path_cm2_V_s": 2.39}, "r²SCAN with spin–orbit coupling": {"sign": "as of holes", "Hall_density_1e22_per_cm3": 1.88, "Hall_density_per_atom": 0.287, "Hall_mobility_for_each_nm_of_path_cm2_V_s": 2.14}}, "by_band_in_r²SCAN_for_equal_paths": {"about": "The bands near the Fermi level, upwards in energy, but for those with next to no part. Two that a screw axis sticks together on a face of the zone count as one.", "bands": [{"percent_of_the_conductivity": 27.4, "part_of_the_mean_Hall_coefficient_1e-10_m3_C": 2.98}, {"percent_of_the_conductivity": 72.6, "part_of_the_mean_Hall_coefficient_1e-10_m3_C": 0.468}]}, "magnetoresistance": {"about": "The rise of the resistivity in a field, in % and to no finer than 0.001, for equal paths. It depends only on the field times the path. A mean is over fields and currents along x, y and z. These values have no lab check.", "transverse_mean": {"r²SCAN": {"100 T nm": 1.2, "1000 T nm": 26.0}, "PBEsol": {"100 T nm": 1.1, "1000 T nm": 25.0}, "LAK": {"100 T nm": 1.1, "1000 T nm": 25.0}, "HSE06": {"100 T nm": 1.2, "1000 T nm": 27.0}, "r²SCAN with spin–orbit coupling": {"100 T nm": 1.4, "1000 T nm": 29.0}}, "longitudinal_mean": {"r²SCAN": {"100 T nm": 0.34, "1000 T nm": 8.3}, "PBEsol": {"100 T nm": 0.35, "1000 T nm": 8.5}, "LAK": {"100 T nm": 0.34, "1000 T nm": 8.1}, "HSE06": {"100 T nm": 0.38, "1000 T nm": 9.0}, "r²SCAN with spin–orbit coupling": {"100 T nm": 0.32, "1000 T nm": 8.1}}, "in_r²SCAN_at_100_T_nm": {"field along x": {"current along x": 0.13, "current along y": 0.66, "current along z": 1.6}, "field along y": {"current along x": 0.51, "current along y": 0.32, "current along z": 2.9}, "field along z": {"current along x": 0.3, "current along y": 1.0, "current along z": 0.58}}}, "Fermi_surface": {"r²SCAN": {"rho_lambda_1e-16_ohm_m2": {"along a": 11.3, "along b": 18.4, "along c": 19.8, "mean": 15.5}, "mean_speed_1e5_m_s": 5.46, "ballistic_conductance_1e15_S_m2": {"(001)": 0.391, "(100)": 0.579, "(010)": 0.4, "(110)": 0.563, "(101)": 0.545, "(011)": 0.437, "(111)": 0.538}}, "PBEsol": {"rho_lambda_1e-16_ohm_m2": {"along a": 11.4, "along b": 18.2, "along c": 20.5, "mean": 15.6}, "mean_speed_1e5_m_s": 5.09, "ballistic_conductance_1e15_S_m2": {"(001)": 0.382, "(100)": 0.577, "(010)": 0.402, "(110)": 0.562, "(101)": 0.541, "(011)": 0.432, "(111)": 0.534}}, "LAK": {"rho_lambda_1e-16_ohm_m2": {"along a": 11.4, "along b": 18.3, "along c": 19.7, "mean": 15.5}, "mean_speed_1e5_m_s": 5.64, "ballistic_conductance_1e15_S_m2": {"(001)": 0.392, "(100)": 0.577, "(010)": 0.4, "(110)": 0.562, "(101)": 0.543, "(011)": 0.438, "(111)": 0.537}}, "HSE06": {"rho_lambda_1e-16_ohm_m2": {"along a": 11.4, "along b": 17.8, "along c": 18.7, "mean": 15.2}, "mean_speed_1e5_m_s": 6.7, "ballistic_conductance_1e15_S_m2": {"(001)": 0.41, "(100)": 0.58, "(010)": 0.411, "(110)": 0.565, "(101)": 0.549, "(011)": 0.453, "(111)": 0.544}}, "r²SCAN with spin–orbit coupling": {"rho_lambda_1e-16_ohm_m2": {"along a": 11.3, "along b": 18.4, "along c": 20.2, "mean": 15.6}, "mean_speed_1e5_m_s": 5.43, "ballistic_conductance_1e15_S_m2": {"(001)": 0.384, "(100)": 0.58, "(010)": 0.399, "(110)": 0.563, "(101)": 0.544, "(011)": 0.433, "(111)": 0.537}}}, "at_0_K": {"Hall_coefficient_1e-10_m3_C": {"r²SCAN": {"equal_mean_free_paths": {"field along a": 1.4, "field along b": 7.49, "field along c": 2.74, "mean": 3.88}, "equal_relaxation_times": {"field along a": 0.453, "field along b": 5.6, "field along c": 3.49, "mean": 3.18}}}, "largest_change_of_a_component_with_finer_meshes_and_sheets_in_r²SCAN": {"equal_mean_free_paths": {"1e-10_m3_C": 0.01, "percent_of_the_largest_component": 0.1}, "equal_relaxation_times": {"1e-10_m3_C": 0.008, "percent_of_the_largest_component": 0.1}}}, "copper_calculated_likewise": {"Hall_coefficient_at_295_K_1e-10_m3_C": {"with_the_phonons'_scattering": {"r²SCAN": -0.399, "PBEsol": -0.389, "RPBE": -0.477}, "equal_mean_free_paths": {"r²SCAN": -0.357, "PBEsol": -0.358, "LAK": -0.35, "HSE06": -0.375}, "equal_relaxation_times": {"r²SCAN": -0.452, "PBEsol": -0.453, "LAK": -0.444, "HSE06": -0.472}}, "transverse_magnetoresistance_at_100_T_nm_percent": {"r²SCAN": 0.027, "PBEsol": 0.027, "LAK": 0.027, "HSE06": 0.028}}, "structure_in_r²SCAN": {"conventional_cell": {"lengths_A": [4.0121, 9.5089, 6.4148], "angles_deg": [90.0, 90.0, 90.0]}, "primitive_vectors_A": [[2.0061, -4.7544, 0.0], [2.0061, 4.7544, 0.0], [0.0, 0.0, 6.4148]], "fractional_sites": [["Sc", 0.925, 0.075, 0.25], ["Sc", 0.075, 0.925, 0.75], ["Ni", 0.2067, 0.7933, 0.25], ["Ni", 0.7933, 0.2067, 0.75], ["Ga", 0.6382, 0.3618, 0.0504], ["Ga", 0.3618, 0.6382, 0.5504], ["Ga", 0.6382, 0.3618, 0.4496], ["Ga", 0.3618, 0.6382, 0.9496]]}, "notes_on_the_results": {"doubts": ["In HSE06 the program warned of a possible lower state, with a gap or unpaired spins, though true metals can get that warning too. None was searched for."]}, "run_times": ["r²SCAN relaxation of the crystal, with a search for lower electronic states, in our DFT code (8 atoms): 535 s on 32 vCPUs (Intel Xeon).", "r²SCAN Fermi sheets at 295 K, with their orbits in a magnetic field, in our DFT code (8 atoms): 273 s on 16 vCPUs (Intel Xeon).", "r²SCAN Fermi sheets at 0 K, with their orbits in a magnetic field, in our DFT code, 2 runs (8 atoms): 24 to 47 s each on 16 vCPUs (AMD EPYC, Intel Xeon).", "PBEsol Fermi sheets at 295 K, with their orbits in a magnetic field, in our DFT code (8 atoms): 351 s on 16 vCPUs (Intel Xeon).", "LAK Fermi sheets at 295 K, with their orbits in a magnetic field, in our DFT code (8 atoms): 319 s on 16 vCPUs (AMD EPYC 9755).", "HSE06 Fermi sheets at 295 K, with their orbits in a magnetic field, in our DFT code (8 atoms): 415 s on 16 vCPUs (Intel Xeon).", "r²SCAN with spin–orbit coupling Fermi sheets at 295 K, with their orbits in a magnetic field, in our DFT code, in which at least one calculation stopped for want of memory: 495 s on 16 vCPUs (Intel Xeon).", "r²SCAN with spin–orbit coupling Fermi sheets at 295 K, with their orbits in a magnetic field, in our DFT code (8 atoms): 193 s on 16 vCPUs (AMD EPYC).", "r²SCAN phonons and their Hall coefficient, in our DFT code (8 atoms): 2,015 s on 32 vCPUs (AMD EPYC).", "r²SCAN with spin–orbit coupling Fermi sheets at 295 K, for the sum over their triangles, in our DFT code (8 atoms): 122 s on 16 vCPUs (AMD EPYC)."]}